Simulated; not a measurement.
{"formula": "Ta4FeAl", "space_group": "P4/mcc", "property": "magnetic moments under pressure", "method": {"name": "r²SCAN, from cells of slightly less and more volume with the shape and atoms relaxed, at 0 K", "program": "dft", "known_error": "In our tests of r²SCAN on three strongly magnetic metals, the net moment's fall with pressure was within 12% of the measured one in two of them, but three times too small in YFe₂, and in 29 crystals whose d ln m/d ln V was 1 or more, another meta-GGA found no magnetic order in half, and typically differed by a factor of two in the rest."}, "notes": ["The values leave out spin–orbit coupling.", "The remaining notes are on the crystal's structure and ground state.", "r²SCAN puts the magnetic metals Cr, Fe and Co too low in energy beside many of their compounds, so one that has been made can seem unstable, most of all where that element is among its competing phases.", "r²SCAN can give a metal moments that are too large, or that the real one lacks, and can choose the wrong order."], "structure": {"cell": {"a": 6.299, "c": 5.011}, "sites": [["Ta", "8m", 0.1452, 0.3297, 0], ["Fe", "2a", 0, 0, 0.25], ["Al", "2c", 0.5, 0.5, 0.25]], "relaxed_in": "r²SCAN", "starting_structure": "a calculated one from the Alexandria database"}, "values": {"log_moment_slope_with_log_volume": 2.26, "hydrostatic_bulk_modulus_GPa": 193}, "ground_state": {"method": "r²SCAN", "program": "dft", "energy_above_hull_meV_per_atom": 79, "magnetic_order": "antiferromagnetic"}, "notes_on_the_results": {"notes": ["With 2% less and more volume (steps of 0.02 in ln V), and the shape and atoms relaxed, in the same magnetic order, the pressure changes by +4.02 and −3.72 GPa, which is a bulk modulus of 193 GPa. Each 1% of volume changes a by 0.35% and c by 0.31%.", "The integral of the spin density's size, which is 0.38 μB per atom, changes by −4.58% when squeezed and by +4.47% when stretched, so d ln m/d ln V is 2.26."]}, "run_times": {"this_property": ["r²SCAN relaxation in a fixed cell, 5 runs (24 atoms, 250 k-points, spin-polarised): from 41 s (1 step) to 2.9 min (2 steps) on 16 vCPUs, summing to 6.2 min."]}}